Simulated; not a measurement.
{"film": "amorphous Ga–Zn oxide (Ga:Zn = 2:1)", "defect": "one added H", "method": "Plane-wave PAW DFT in VASP 6.6.1, with the potentials In_d, Ga_d_GW, Zn, O and H, at 450 eV, in a periodic amorphous cell of about 72 metal atoms, made self-consistent at the one k-point (¼, ¼, ¼). Each run begins with a rough one in PBEsol, which in a charged cell gives a BRMIX warning, as it starts from neutral atoms. Every run is a single point at a structure that r²SCAN relaxed in our DFT code, in a cell that a learned potential had quenched. A defect's structure is a minimum from a search about one site. It needn't be the lowest there, nor its charge the stable one. The cell has one defect for about 100 O, and a uniform background cancels any charge. Its O are matched to the perfect film's by the least movement, which also names any vacant site, and a distance from the defect is from the nearest of that site and its H. r²SCAN and LAK are meta-GGAs, and HSE06 is a screened hybrid. A quadrupole coupling, as NMR sees it, is C_Q = eQV_zz/h, where V_zz is the largest principal value in size of the electric field gradient at the nucleus, with the atoms at rest and no spin. η is that tensor's asymmetry, from 0 to 1, and near 1 the sign of C_Q means little. Q is 2.85783 for ²H, −25.58 for ¹⁷O, 772 for ¹¹⁵In, 107 for ⁷¹Ga and 122 for ⁶⁷Zn, in mb (Pyykkö, Mol. Phys. 116, 1328, 2018), the last good to 8%. The cores are frozen, so their polarisation is left out. The atoms described are any H, any hydroxyl's O, the nearest metal to any H on metal and, where electrons are trapped, the nearby metal or pair of metals whose spheres gain most s electrons in r²SCAN. Beside an H, those must also match the metals that hold the electrons in our DFT code. If that leaves no O or no metal, the most changed one is added, which is that within 4 Å whose 1s level the defect moves most, up or down. In, Ga and Zn count as bonded to O within 2.65, 2.35 and 2.5 Å, and to H within 2.45, 2.2 and 2.25, and H to O within 1.3.", "film's_making": "The film is modelled by 8 cubic, periodic and stoichiometric cells of 168 atoms, with no surface and no hydrogen of their own. A learned potential cooled each from a melt, at 10 K/ps from 1,900 to 700 K, at no pressure. r²SCAN relaxed the cells to zero pressure, though a cube keeps a shear stress of about 1 GPa, and aged them: it put a vacancy (neutral, and +2) or a proton at each O, or a hydride beside each metal atom, relaxed, undid that and relaxed again, and kept any form that was over 0.04 eV lower with no O–O or metal–metal bond. A wider search can still find lower ones. A sputtered or ALD film isn't made so, and its structure may differ.", "known_errors": "Against PySCF's r²SCAN with all electrons in 11 small molecules, the gradients at In, Ga and Zn were on average 10 to 12% too small with the usual potentials, and 2 to 4% with semicore ones, which free the next s and p shells. With either they were about 4% too small at O, and 3% too large at H. In four cells of amorphous InGaZnO₄, semicore potentials raised In's by 10%, Ga's by 9% and Zn's by 4%. No value here is corrected for that. In five defects' cells with the usual potentials, a cutoff of 600 eV or four k-points moved an element's in r²SCAN by under 1% on average. No larger cell was tried, and no second code has repeated a film.", "lab_check": "Against seven measured couplings of Zn, Ga and O in crystalline oxides and hydroxides, r²SCAN's median miss was 20%, which misses our bar of 15%, LAK's 20% and HSE06's 18%. r²SCAN's were 20 to 26% too small at three Ga, 43% at the one Zn, and up to 17% too large at three O. With semicore potentials, which we tried afterwards, its median miss was 18%. We found none at In or H, or in a film.", "series": "Quadrupole couplings: added H atoms in amorphous Ga–Zn oxide (Ga:Zn = 2:1)", "cell": {"name": "cell 6, site 79", "atoms_with_no_defect": "Ga48 Zn24 O96", "side_Å": 12.84, "film's_density_g/cm³": 5.08}, "charge": "−1", "hydrogen_is": "H on metal", "atoms_within_4_Å_of_the_defect_or_described_below,_by_their_numbers_in_this_cell,_xyz_in_Å": "H 168: 0.00 0.00 0.00; Ga 40: 0.55 1.10 -1.00; Zn 52: 0.47 0.15 2.04; O 129: -0.16 2.00 1.48; O 91: 0.92 -0.02 -2.43; O 86: 1.60 -2.26 -0.15; O 132: -1.39 -0.32 2.40; Zn 53: 0.84 -1.92 -1.88; O 122: 2.18 1.76 -0.48; O 79: -0.72 2.55 -1.12; Ga 35: -1.68 2.30 0.51; O 157: -1.07 -2.00 -2.11; O 136: -2.96 1.06 0.08; O 78: 1.48 -1.43 2.52; O 95: -1.52 -2.83 0.92; Zn 66: 3.22 0.80 1.00; O 107: 2.16 1.59 2.45; Ga 31: 1.23 -3.05 1.57; Ga 44: -2.40 -1.83 2.17; Zn 71: -1.70 -3.26 -0.93; Ga 20: 1.18 3.20 1.89; O 121: -2.32 0.65 -3.11", "about_this_form": ["This form came from a search for H on metal, which usually isn't the lowest at this charge: in r²SCAN a hydroxyl beside a metal–metal bond is often lower.", "The film doesn't go back once this defect is undone, so its changes include a lasting rearrangement."], "nuclei": [{"nucleus": "²H of atom 168", "is": "an H on metal", "neighbours_(and_how_many_O_each_metal_has)": "Ga at 1.58 Å (3 O), Zn at 2.10 Å (4 O); nearest O at 2.49 and 2.60 Å", "C_Q_MHz": {"r²SCAN": 0.069, "LAK": 0.071, "HSE06": 0.069}, "η": {"r²SCAN": 0.15, "LAK": 0.15, "HSE06": 0.16}}, {"nucleus": "¹⁷O of atom 122", "is": "the most changed O within 4 Å", "neighbours_(and_how_many_O_each_metal_has)": "Ga at 1.83 Å (3 O), Ga at 1.84 Å (4 O), Zn at 2.05 Å (4 O)", "from_the_defect_Å": 2.84, "in_the_perfect_film": "Ga at 1.83 Å (4 O), Ga at 1.86 Å (4 O), Zn at 2.14 Å (4 O)", "moved_from_there_Å": 0.34, "in_the_perfect_film_in_r²SCAN": {"C_Q_MHz": 3.6, "η": 0.91}, "C_Q_MHz": {"r²SCAN": 4.97, "LAK": 4.66, "HSE06": 5.12}, "η": {"r²SCAN": 0.93, "LAK": 0.94, "HSE06": 0.95}}, {"nucleus": "⁷¹Ga of atom 40", "is": "the nearest metal to an H on metal", "neighbours": "O at 1.83, 1.85 and 1.94 Å; H at 1.58 Å; nearest metal Ga at 2.95 Å", "from_the_defect_Å": 1.58, "in_the_perfect_film": "O at 1.83, 1.85, 1.90 and 1.93 Å; nearest metal Ga at 2.77 Å", "moved_from_there_Å": 1.0, "in_the_perfect_film_in_r²SCAN": {"C_Q_MHz": 19.5, "η": 0.56}, "C_Q_MHz": {"r²SCAN": 15.5, "LAK": -15.3, "HSE06": 15.6}, "η": {"r²SCAN": 1.0, "LAK": 0.99, "HSE06": 0.99}}], "other_atoms_within_4_Å": {"columns": "the atom (and its neighbours), its distance from the defect in Å, C_Q in MHz in the perfect film in r²SCAN, the same here in r²SCAN, LAK and HSE06, and η here in r²SCAN", "rows": ["Zn 52 (4 O and 1 H, was 4 O) 2.10 46.5 38.7 39.4 38.9 0.46", "O 129 (Ga2Zn) 2.49 5.51 5.19 4.96 5.25 0.65", "O 91 (Ga2Zn) 2.60 5.27 4.44 4.05 4.63 0.85", "O 86 (Ga2Zn) 2.78 5.44 5.64 5.33 5.81 0.08", "O 132 (Ga2Zn) 2.79 4.62 4.77 4.38 4.96 0.31", "Zn 53 (4 O) 2.81 -14.9 -14.2 -14.3 -14.7 0.53", "O 79 (Ga3) 2.88 6.22 6.08 5.74 6.24 0.29", "Ga 35 (4 O) 2.90 -21.5 -19.9 -19.9 -20.6 0.90", "O 157 (GaZn2) 3.10 5.71 5.73 5.31 5.91 0.63", "O 136 (Ga2Zn) 3.14 5.30 5.27 4.93 5.43 0.78", "O 78 (GaZn2) 3.25 5.62 5.72 5.34 5.87 0.08", "O 95 (Ga2Zn) 3.34 3.63 3.42 3.15 3.62 0.19", "Zn 66 (4 O) 3.46 -26.8 -24.3 -24.4 -25.3 0.80", "O 107 (Ga2Zn2) 3.64 2.76 3.13 2.97 3.25 0.79", "Ga 31 (5 O) 3.64 25.0 24.8 25.0 25.7 0.07", "Ga 44 (4 O) 3.71 19.6 19.5 19.4 20.2 0.67", "Zn 71 (3 O) 3.79 60.2 59.2 60.0 59.6 0.35", "Ga 20 (4 O) 3.90 29.9 33.3 33.5 34.3 0.32", "O 121 (GaZn2) 3.93 5.09 5.44 5.12 5.57 0.45"]}, "run_times": ["r²SCAN ground state, with core levels and field gradients, in VASP, 2 runs (168 to 169 atoms): 411 to 548 s each on 16 vCPUs (AMD EPYC, Intel Xeon).", "LAK ground state, with core levels and field gradients, in VASP (169 atoms): 451 s on 16 vCPUs (AMD EPYC).", "HSE06 ground state, with core levels and field gradients, in VASP (169 atoms): 3,668 s on 16 vCPUs (Intel Xeon)."]}